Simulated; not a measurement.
{"formula": "MgZnNiMnTi4O12", "space_group": "P1", "property": "band gap", "method": {"name": "HSE06, without phonons or spin–orbit coupling", "program": "dft", "known_error": "In our tests on 44 magnetic insulators of 3d metals, HSE06 missed the measured gap, mostly an edge of absorption, by 0.7 eV on average, and was usually too wide."}, "notes": ["Whether the gap is direct is judged in the zone of the magnetic cell, which is twice as large as the crystal's primitive cell and folds its bands.", "Excitations within a partly filled d shell can absorb light far below this gap.", "The remaining notes are on the crystal's structure and ground state.", "r²SCAN+U can choose the wrong magnetic order, or give one to a crystal that really has none."], "values": {"band_gap_eV": 3.41, "gap_type": "direct", "least_direct_gap_eV": 3.41, "sizes_of_the_largest_moments_within_atomic_spheres_μB": {"Mn": 4.13, "Ni": 1.71}}, "structure": {"cell": {"a": 5.082, "b": 5.494, "c": 8.808, "alpha": 105.41, "beta": 90.03, "gamma": 117.49}, "sites": [["Mg", "1a", -0.0001, -0.0001, 0.0005], ["Zn", "1a", 0.5075, 0.0196, 0.4975], ["Ni", "1a", 0.4415, 0.884, 0.1451], ["Mn", "1a", 0.9271, 0.8582, 0.6388], ["Ti", "1a", 0.1817, 0.3762, 0.3919], ["Ti", "1a", 0.2511, 0.501, 0.7512], ["Ti", "1a", 0.69, 0.3724, 0.8936], ["Ti", "1a", 0.7467, 0.5006, 0.2434], ["O", "1a", 0.0075, 0.675, 0.8016], ["O", "1a", 0.0301, 0.6711, 0.4262], ["O", "1a", 0.4113, 0.2052, 0.7072], ["O", "1a", 0.4272, 0.198, 0.3436], ["O", "1a", 0.4602, 0.1962, 0.0389], ["O", "1a", 0.4611, 0.6721, 0.6007], ["O", "1a", 0.5019, 0.6729, 0.2923], ["O", "1a", 0.5336, 0.6765, 0.9352], ["O", "1a", 0.8995, 0.1936, 0.2063], ["O", "1a", 0.9339, 0.1998, 0.8477], ["O", "1a", 0.9579, 0.2023, 0.5388], ["O", "1a", 0.9773, 0.6753, 0.1003]], "relaxed_in": "r²SCAN+U (U = 2.4 eV on Ni, 1.7 eV on Mn and 1.4 eV on Ti)", "starting_structure": "a calculated one from the Materials Project"}, "ground_state": {"method": "r²SCAN+U", "program": "dft", "energy_above_hull_meV_per_atom": 12, "band_gap_eV": 2.46, "magnetic_order": "antiferromagnetic"}, "run_times": {"this_property": ["HSE06 single point with band energies (40 atoms, 16 k-points, bands at 1 k-point, spin-polarised): 1.8 min on 16 vCPUs (AMD EPYC)."]}}